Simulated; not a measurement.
{"formula": "CaAgF5", "space_group": "P2_1/c", "property": "relaxed structure and formation energy", "method": {"name": "r²SCAN", "program": "dft", "known_error": "On oxides and halides in our tests, it missed measured formation enthalpies by 0.07 eV per atom and volumes by 1% on average. Its competing phases and elements may have used any of our builds. Put on one zero, their energies agreed within 0.13 meV per atom in nine of ten, but about one magnetic run in fifty ended in another state."}, "notes": ["DFT took every step of the relaxation. No distortion of lower symmetry was looked for, except any that an order of spins or orbitals brings, so the crystal may be unstable against one.", "The hull is built from a list of measured and predicted phases of these elements, in the same method. Most of those were relaxed by a learned potential and then loosely by DFT, which in a few left the potential's cell as it was.", "In our tests the cohesive energies of 22 transition metals missed by 0.4 eV per atom on average, and a compound carries its elements' errors in proportion.", "A label such as F1 counts that element's sites, in the structure's order.", "The formation energy is relative to fcc Ag, fcc Ca and F₂ molecules.", "r²SCAN can choose the wrong magnetic order, or give one to a crystal that really has none."], "caution": "Some of these results are doubtful; see the notes after them.", "values": {"formation_energy_eV_per_atom": -2.433, "energy_above_hull_meV_per_atom": 80, "cohesive_energy_eV_per_atom": 3.77, "band_gap_eV": 0.79, "gap_is_direct": true, "least_direct_gap_eV": 0.79, "density_g_per_cm3": 4.21, "volume_Å3_per_atom": 13.7, "magnetic_order": "antiferromagnetic", "kind_of_order_is_decided_in_this_method": false, "net_moment_μB_per_formula_unit": 0.0, "dimensions_of_bonding": 3, "is_polar": false, "nearest_neighbours_Å": {"Ag–F": 2.01, "Ca–F": 2.21}, "neighbours": {"Ag": "6 F at 2.01 to 2.10 Å [AgF₆ octahedron, angles 77 to 104°]", "Ca": "8 F at 2.21 to 2.62 Å", "F1, F4 and F5": "1 Ag at 2.08 to 2.10 Å and 2 Ca at 2.28 to 2.62 Å", "F2": "2 Ag at 2.07 and 2.08 Å (145° apart) and 1 Ca at 2.48 Å", "F3": "1 Ag at 2.01 Å and 1 Ca at 2.21 Å"}, "shortest_distances_of_other_pairs_Å": {"Ag–Ca": 3.54, "Ca–Ca": 3.89, "Ag–Ag": 3.95}, "lowest_mixture_of_other_formulas": [{"formula": "CaAg2F8", "space_group": "P4/mcc", "share_of_atoms": 0.786, "formation_energy_eV_per_atom": -2.041, "structure_is_by_analogy": true}, {"formula": "CaF2", "space_group": "Fm-3m", "share_of_atoms": 0.214, "formation_energy_eV_per_atom": -4.245, "structure_is_from": "the Materials Project"}], "energy_above_that_mixture_meV_per_atom": 80, "lower_form_from_a_second_start": {"space_group": "Cmcm", "cell": {"a": 4.443, "b": 11.601, "c": 8.366}, "sites": [["Ag", "4c", 0, 0.304, 0.25], ["Ca", "4a", 0, 0, 0], ["F", "4c", 0, 0.931, 0.25], ["F", "8f", 0, 0.1861, 0.0892], ["F", "8f", 0, 0.4174, 0.0806]]}}, "structure": {"cell": {"a": 4.628, "b": 10.921, "c": 7.879, "beta": 105.5}, "sites": [["Ag", "4e", 0.1515, 0.2346, 0.4105], ["Ca", "4e", 0.4991, 0.0134, 0.7462], ["F", "4e", 0.011, 0.5672, 0.206], ["F", "4e", 0.1615, 0.1923, 0.6678], ["F", "4e", 0.2472, 0.6796, 0.6425], ["F", "4e", 0.3325, 0.096, 1.0003], ["F", "4e", 0.5297, 0.1211, 0.4816]], "relaxed_in": "r²SCAN", "before_relaxation": {"source": "a calculated one from the Materials Project", "space_group": "P2_1/c", "cell": {"a": 5.711, "b": 10.446, "c": 8.219, "beta": 110.63}, "sites": [["Ag", "4e", 0.1143, 0.2466, 0.4024], ["Ca", "4e", 0.4692, 0.0198, 0.7439], ["F", "4e", 0.1284, 0.5982, 0.1927], ["F", "4e", 0.1523, 0.1957, 0.6627], ["F", "4e", 0.1831, 0.6308, 0.642], ["F", "4e", 0.3702, 0.104, 0.9942], ["F", "4e", 0.4031, 0.1095, 0.4507]]}}, "notes_on_the_results": {"notes": ["A second start reached a lower form with another magnetic state, so the kind of order isn't decided.", "The crystal's relaxation moved far from the starting structure.", "Through its 6 F, Ag shares edges with 3 Ca, and corners with 2 Ag (Ag–F–Ag 145°) and 3 Ca. Through its 8 F, Ca shares edges with 3 Ag and 2 Ca, and corners with 3 Ag and 2 Ca.", "Started from a learned potential's guess instead, DFT relaxes the crystal into another form, with space group Cmcm and 15.40 Å³ per atom, which is 20 meV per atom lower. That form has no moments.", "Neighbours in that form: Ag has 6 F (2 at 1.92, 2 at 1.93 and 2 at 2.67 Å) [AgF₄ square]. Ca has 8 F (2 at 2.24, 2 at 2.28 and 4 at 2.51 Å). F1 has 2 Ca at 2.24 Å (138° apart) and 2 Ag at 2.67 Å. F2 has 1 Ag at 1.92 Å and 1 Ca at 2.28 Å. F3 has 1 Ag at 1.93 Å and 2 Ca at 2.51 Å. The shortest Ag–Ca distance is 3.81 Å.", "The other values and the later notes are of the crystal, and not of that form.", "Another structure of this formula, one from the Materials Project in space group P-1, lies 16 meV per atom below the crystal. That structure has a formation energy of −2.449 eV per atom and 14.1 Å³ per atom, and is listed with 14 atoms in its primitive cell. On its own mesh of k-points, that structure's gap is 1.1 eV in r²SCAN.", "The band gap is direct, at the zone-boundary point k = (0.5, 0, −0.5). The valence bands are as high at the zone-boundary point k = (0.5, 0, 0), to within 0.01 eV. The conduction bands are as low at the zone-boundary point k = (0, 0, 0.5), to within 0.01 eV. Here k is in the reciprocal axes of the conventional cell.", "Without a U, the gap in r²SCAN of a compound with moments on an open d shell can be several times too narrow."]}, "run_times": {"relaxation_and_ground_state": ["The learned potential PET-MAD, first guess at the structure, which DFT may not use (28 atoms): 28 s on 4 vCPUs (Intel Xeon).", "r²SCAN single point, 39 runs: from 16 s (28 atoms, 24 k-points, spin-polarised) to 1.9 min (28 atoms, 240 k-points, spin-polarised) on 16 vCPUs, summing to 25 min.", "r²SCAN relaxation, 15 runs (28 atoms): from 15 s (40 k-points, spin-polarised, 5 steps) to 5.0 min (120 k-points, spin-polarised, 7 steps) on 16 vCPUs, summing to 22 min.", "r²SCAN single point with band energies, 2 runs (28 atoms, 120 k-points, spin-polarised): 2.5 min (bands at 54 k-points) and 3.8 min (bands at 125 k-points) on 16 vCPUs (Intel Xeon).", "Together these used 14 vCPU-hours."]}}